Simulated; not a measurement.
{"title": "HF breaking the last Si–O back bond of (*O)SiF₂(CH₃), with NH₃ as the proton's relay, on α-cristobalite SiO₂(101) with 4.9 single silanols per nm²", "sort": "cleavage of the last back bond", "process": "chemical etching, by neutral molecules or atoms in a vacuum, with no ions, light or solvent", "equation": "(*O)SiF₂(CH₃) + HF(g) + NH₃(g) → *OH + NH₃(g) + SiF₃(CH₃)(g)", "notation": "A star marks an atom that is bound to the rest of the solid, a dot a dangling bond, and (g) one molecule or atom in the gas.", "surface": "α-cristobalite SiO₂(101) with 4.9 single silanols per nm². In place of one OH, a further Si atom with CH₃, F and F was bound to the surface through O.", "molecules": ["HF, hydrogen fluoride", "NH₃, ammonia"], "series": [{"series": "A molecule breaks one of a surface atom's bonds (the etchant: HF; the surface: α-cristobalite SiO₂(101) with 4.9 single silanols per nm²; the site: 1; the bond: to *O (a back bond); the atom's end groups: F₂(CH₃); the atom's bonds to the solid: 1; the added atom: Si through O)", "what_changes": "the proton's relay", "here": "NH₃"}, {"series": "A molecule breaks one of a surface atom's bonds (the etchant: HF; the proton's relay: NH₃; the surface: α-cristobalite SiO₂(101) with 4.9 single silanols per nm²; the site: 1; the bond: to *O (a back bond); the atom's bonds to the solid: 1; the added atom: Si through O)", "what_changes": "the atom's end groups", "here": "F₂(CH₃)"}], "method": {"slab": "The slab was cut from the bulk crystal, with two sheets of tetrahedra. Its lowest layers are held at the bulk's places, and their cut bonds are capped with H. Its top was annealed with the learned potential PET-MAD-S 1.6, and r²SCAN+rVV10 then chose among several forms. For this record DFT relaxed all but the 40 held atoms of the slab's 118 (Si₃₃CH₁₈O₆₄F₂), in a periodic cell of 12.86 by 12.86 Å at 99° (1.63 nm²) that is 27.5 Å high. The cell's sides and the held atoms' places were set beforehand, with our DFT code, another plane-wave PAW code.", "dft": "Plane-wave PAW DFT in VASP 6.6.1, with a cutoff of 500 eV, the Γ point alone, Gaussian smearing of 0.01 eV and a dipole correction. Each gas is one molecule in a box, at the same cutoff. The PAW datasets are VASP's C_GW_new, F_GW_new, H_GW, N_GW_new, O_GW_new and Si, whose projectors are applied in real space on slabs. Structures were converged on r²SCAN+rVV10's own forces, to 0.03 eV/Å unless a doubt says otherwise, by our optimiser, in which a learned potential only chooses the next point. Each energy is then a single point from a fresh start, with its total moment held at a whole number. Where a closed shell on a slab had orbitals that polarise easily, or a narrow gap, a start with opposed moments was tried too, and a triplet if that won, if the gap was narrow or, in r²SCAN+rVV10, if one atom had filled and empty levels close together. A molecule with a small gap was tried at other total moments. Other methods began from r²SCAN+rVV10's moments, and on a slab kept an open shell's total. The lowest state is given, and that search can miss a lower one. The values in HSE06-D3(BJ), rev-vdW-DF2 and RPBE are such single points on r²SCAN+rVV10's structures, and not those methods' own minima or saddles. RPBE has no dispersion term, so can put a state that dispersion binds, as it does a large adsorbed molecule, far too high. Short launches in RPBE start each run, seed its spins, and print the charges of r²SCAN+rVV10's orbitals, which they then hold still. Their energies and forces, of which VASP can warn, aren't used. HSE06's exact exchange is on VASP's coarser grid (PRECFOCK = Fast), which by an estimate puts about 1% of such cases off by 0.02 to 0.05 eV, or over 10% of a small value.", "search": "Paths were searched with the potential PET-MAD (PET-MAD-S 1.6, learned from r²SCAN without spin), with D3(BJ) added. From 1 choice of reacting atoms it relaxed 225 poses with the bonds half made, tried to climb from 27 of them to saddles, and drove the bonds from 16 other starts, and found 40 paths, repeats included. 7 of the lowest paths were then tried in DFT. The record gives one that runs downhill from the gas if there is one, and otherwise the lowest, preferring those without side reactions. Each saddle has a negative curvature in DFT, and was followed down on both sides. A lower path, or another reaction altogether, may exist. Any barrier between the gas and the path's start wasn't searched for in DFT. Beside those counts, a second search from 40 new starts, with another learned potential, offered DFT one further path. The lowest product was also sought by a second search, from new starts. Adsorbed forms were then sought again, by 234 relaxations on PET-MAD, this time also keeping those in which a proton passes to a base. DFT relaxed 6 of the new forms, which gave the adsorbed complex.", "clusters": "A value “on a cluster” is the slab's in HSE06-D3(BJ), plus the named method's less HSE06-D3(BJ)'s on CH10F3NOSi2, which is cut from each structure around the reacting atoms, with H on its 3 cut bonds. A gas is its own cluster. Those runs are PySCF's, all-electron and scalar-relativistic (X2C), with density fitting and no counterpoise correction. The functionals are in x2c-TZVPPall with added diffuse functions, and the VV10 and rVV10 terms are evaluated on densities that were converged without them. CCSD(T) is on restricted Hartree–Fock orbitals in x2c-TZVPPall, with a frozen core, and without the empty natural orbitals that MP2 and HSE06 hardly fill. MP2 adds those orbitals and the step to x2c-QZVPPall with diffuse functions, without extrapolating. Whatever the cluster leaves out, such as most of a molecule's binding by dispersion, stays the hybrid's. In six steps of deposition, ωB97M-V's values on a cluster lay a mean 0.07 eV (6%) from its values on the whole slab in our DFT code, mostly binding more, and 0.19 eV (25%) for one adsorption.", "zero_point_terms": "They are harmonic, from the vibrations of 15 atoms at and around the reacting bonds, with all the others held. DFT's are from central differences of 0.03 Å, which soften the turning of an X–H, so that a free H₂'s or HF's reads up to about 200i cm⁻¹. "}, "known_errors": ["Where 17 saddles from the same search were set against experiments, mostly for small molecules on silicon and metals, r²SCAN+rVV10's energy from the gas was off by 0.38 eV on average (70% of their mean size), and too low in 16. Against seven measured activation energies of eliminations from silanes, halodisilanes and germanes in the gas, r²SCAN+rVV10 with zero-point terms was off by 0.18 eV on average (8%), and missed our mark on the changes between like reactions (0.28 eV off, or about 100% of their mean size). On those molecules ωB97M-V (7%) and CCSD(T) (5%) met our marks. The highest step of one atom's removal didn't predict the measured activation energies of eight whole etches of Si and SiO₂, and missed our mark. Three of those, all by halogens or their atoms, had a stage for which no path to a stable product was found, and the other five were off by 0.8 eV on average (about 80%). These checks, and any counts of repeated searches, are from calculations in our DFT code, another code. The quickest 26 of 28 steps that were searched afresh in both codes had the same sort of outcome, though in one a search found only a part of the path. Their r²SCAN+rVV10 barriers and other energies differed by a mean 0.018 eV (under 2%), and by at most 0.05 eV but for two reaction energies (0.13 and 0.28 eV), whose searches probably found different products. The other 2 weren't compared.", "In a random 44 steps with a whole barrier, a harder search from another seed moved that by a mean 0.04 eV (3%), and lowered no highest saddle by over 0.05 eV, but in two it found only a barrier 0.3 or 0.5 eV (5 or 48%) higher. Of eight with a partial or stray path, it lowered one by 1.05 eV (75% of those barriers' mean). Of 11 with no barrier, it gave a saddle in one. ", "Energies are electronic ones, extrapolated to no smearing, with no zero-point, thermal or entropy terms and no spin–orbit coupling. They hold for this slab and coverage, and the slab's size wasn't varied for this case.", "A lower adsorbed form may still lie nearby. "], "doubts": ["Some of these results are doubtful; see the notes after them."], "reacting_bonds": {"mechanism_searched": "The reacting Si atom gains F, and the O atom from which it parts gains H. The proton goes by way of NH₃, which takes it and gives up one of its own.", "site_and_mechanism": "by a relay", "bonds_to_form": ["Si112–F119", "N121–H120", "O111–H122"], "bonds_to_break": ["F119–H120", "N121–H122", "Si112–O111"]}, "outcome": "One saddle was found on the path. The step's largest rise is from the adsorbed complex to the products apart.", "values": [{"quantity": "barrier, for a later part of the step", "definition": "The energy of the saddle less that of the adsorbed complex. The path itself starts 0.60 eV above the latter, and no barrier between those two was calculated.", "eV": {"r²SCAN+rVV10": 0.72, "CCSD(T) on a cluster": 0.77, "HSE06-D3(BJ)": 0.82, "rev-vdW-DF2": 0.74, "RPBE": 0.8, "ωB97M-V on a cluster": 0.75}, "agreement": "The slab's 3 methods with dispersion span 0.10 eV, or 14% of r²SCAN+rVV10's value.", "zero_point_term_to_add_eV": {"r²SCAN+rVV10": -0.04}}, {"quantity": "saddle's energy from the gas, for a later part of the step", "definition": "The energy of the saddle less that of the reactants apart. It's negative where the saddle lies below the gas's level.", "eV": {"r²SCAN+rVV10": -1.1, "CCSD(T) on a cluster": -0.74, "HSE06-D3(BJ)": -0.88, "rev-vdW-DF2": -0.97, "RPBE": -0.2, "ωB97M-V on a cluster": -0.85}, "agreement": "The slab's 3 methods with dispersion agree on the sign, and span 0.22 eV, or 20% of r²SCAN+rVV10's value. RPBE, without dispersion, has the same sign as r²SCAN+rVV10.", "zero_point_term_to_add_eV": {"r²SCAN+rVV10": 0.18}}, {"quantity": "reverse barrier, for a part of the step", "definition": "The energy of the saddle less that of the path's end.", "eV": {"r²SCAN+rVV10": 0.13, "CCSD(T) on a cluster": 0.24, "HSE06-D3(BJ)": 0.18, "rev-vdW-DF2": 0.13, "RPBE": 0.41, "ωB97M-V on a cluster": 0.19}, "agreement": "The slab's 3 methods with dispersion span 0.05 eV, or 38% of r²SCAN+rVV10's value.", "zero_point_term_to_add_eV": {"r²SCAN+rVV10": 0.01}}, {"quantity": "largest rise", "definition": "Each method's own largest rise from one state to a later one, between the reactants and the products, among the states that it calculated. In r²SCAN+rVV10 it's from the adsorbed complex to the products apart.", "eV": {"r²SCAN+rVV10": 1.82, "CCSD(T) on a cluster": 1.6, "HSE06-D3(BJ)": 1.8, "rev-vdW-DF2": 1.73, "RPBE": 0.8, "ωB97M-V on a cluster": 1.68}, "agreement": "The slab's 3 methods with dispersion span 0.09 eV, or 5% of r²SCAN+rVV10's value.", "zero_point_term_to_add_eV": {"r²SCAN+rVV10": -0.17}}, {"quantity": "adsorption energy", "definition": "The energy of the adsorbed complex less that of the reactants apart. It's negative where the gas binds, and includes a proton's move to a base. Only places near the reacting sites were searched.", "eV": {"r²SCAN+rVV10": -1.82, "CCSD(T) on a cluster": -1.51, "HSE06-D3(BJ)": -1.7, "rev-vdW-DF2": -1.72, "RPBE": -1.0, "ωB97M-V on a cluster": -1.61}, "agreement": "The slab's 3 methods with dispersion agree on the sign, and span 0.12 eV, or 7% of r²SCAN+rVV10's value. RPBE, without dispersion, has the same sign as r²SCAN+rVV10.", "zero_point_term_to_add_eV": {"r²SCAN+rVV10": 0.22}}, {"quantity": "reaction energy", "definition": "The energy of the products apart less that of the reactants apart. It's negative where the step releases energy. The surface after was relaxed from this path's end, and may not be in its lowest form.", "eV": {"r²SCAN+rVV10": 0.01, "CCSD(T) on a cluster": 0.09, "HSE06-D3(BJ)": 0.1, "rev-vdW-DF2": 0.02, "RPBE": -0.33, "ωB97M-V on a cluster": 0.08}, "agreement": "The slab's 3 methods with dispersion agree on the sign, and span 0.09 eV.", "zero_point_term_to_add_eV": {"r²SCAN+rVV10": 0.05}}, {"quantity": "reaction energy to the lowest product found", "definition": "The same equation's energy, to the lowest product of a separate search over sites and conformers, which a learned potential proposed and DFT relaxed. No path to that product was calculated. This case's series take this value. Its route or site: by a relay. In it O111 is bonded to H122 and Si81; H122 is bonded to O111.", "eV": {"r²SCAN+rVV10": -0.08, "HSE06-D3(BJ)": 0.03, "rev-vdW-DF2": -0.09, "RPBE": -0.34}, "agreement": "The slab's 3 methods with dispersion lie on both sides of zero, and span 0.12 eV. RPBE, without dispersion, has the same sign as r²SCAN+rVV10."}, {"quantity": "reaction energy before anything leaves", "definition": "The energy of the path's end less that of the reactants apart.", "eV": {"r²SCAN+rVV10": -1.23, "CCSD(T) on a cluster": -0.98, "HSE06-D3(BJ)": -1.07, "rev-vdW-DF2": -1.1, "RPBE": -0.61, "ωB97M-V on a cluster": -1.04}, "agreement": "The slab's 3 methods with dispersion agree on the sign, and span 0.16 eV, or 13% of r²SCAN+rVV10's value. RPBE, without dispersion, has the same sign as r²SCAN+rVV10.", "zero_point_term_to_add_eV": {"r²SCAN+rVV10": 0.17}}, {"quantity": "desorption energy of what leaves", "definition": "The energy of the products apart less that of the path's end. It includes the surface's relaxation afterwards, and no barrier to it was searched for.", "eV": {"r²SCAN+rVV10": 1.24, "CCSD(T) on a cluster": 1.07, "HSE06-D3(BJ)": 1.16, "rev-vdW-DF2": 1.12, "RPBE": 0.28, "ωB97M-V on a cluster": 1.12}, "agreement": "The slab's 3 methods with dispersion agree on the sign, and span 0.12 eV, or 10% of r²SCAN+rVV10's value. RPBE, without dispersion, has the same sign as r²SCAN+rVV10.", "zero_point_term_to_add_eV": {"r²SCAN+rVV10": -0.12}}], "notes": ["In the adsorbed complex a proton is already shared or has passed to a base, and no other bond has changed. That is the lowest state found before the highest saddle.", "No rate is given, since the barrier or the vibrations that were calculated don't support one."], "states": {"about": "All of these are r²SCAN+rVV10's, unless a key names another method. An atom's number is its place in the cell, and a bonded neighbour is any atom within about 1.3 times the sum of the covalent radii, which at a saddle can be a mere contact. Energies count from the surface before the step, with any arriving gas far away. An imaginary wavenumber is from DFT's curvature along a direction that the optimiser's model gave, so its size is roughly a lower limit. Stiff vibrations are the harmonic ones above 1300 cm⁻¹, of the atoms around the reacting bonds alone. A slab's gap and edges are those of the whole thin slab at its k-points, surface states and underside included, so they aren't the material's own. Where a molecule has no bound empty level, its LUMO is a state of its box. The dipole is the whole cell's, and is positive where its positive end is on top. Bader's charges are from VASP's smooth valence density, in basins that critic2 found, and in tests lay up to 0.23 e from those of our DFT code (about 6% of Si's, and 10% of H's). ", "in_order": [{"state": "the surface before the step", "is": "a minimum", "lengths_Å": {"Si112–O111": 1.6}, "stiff_vibrations_per_cm": [1440, 1451, 3041, 3125, 3133], "bonded_neighbours_Å": {"O111": "Si112 1.60, Si81 1.61", "Si112": "F117 1.58, F118 1.60, O111 1.60, C113 1.82"}, "bader_charges_e": {"O111": -1.63, "Si112": 3.14}, "gap_eV": {"r²SCAN+rVV10": 6.71, "HSE06-D3(BJ)": 7.76}, "band_edges_from_the_vacuum_eV": {"r²SCAN+rVV10": {"highest_filled": -8.14, "lowest_empty": -1.44}, "HSE06-D3(BJ)": {"highest_filled": -9.05, "lowest_empty": -1.29}}, "dipole_e_Å": 0.03, "angles_deg": {"Si112–O111–Si81": 162}}, {"state": "the first arriving gas", "is": "a molecule of HF", "lengths_Å": {"F119–H120": 0.92}, "stiff_vibrations_per_cm": [4055], "bonded_neighbours_Å": {"F119": "H120 0.92", "H120": "F119 0.92"}, "bader_charges_e": {"F119": -0.77, "H120": 0.77}, "homo_lumo_gap_eV": {"r²SCAN+rVV10": 9.72, "HSE06-D3(BJ)": 10.73}}, {"state": "the second arriving gas", "is": "a molecule of NH₃", "lengths_Å": {"N121–H122": 1.01}, "stiff_vibrations_per_cm": [1663, 1665, 3449, 3570, 3574], "bonded_neighbours_Å": {"N121": "H123 1.01, H122 1.01, H124 1.01", "H122": "N121 1.01"}, "bader_charges_e": {"N121": -1.23, "H122": 0.41}, "homo_lumo_gap_eV": {"r²SCAN+rVV10": 6.21, "HSE06-D3(BJ)": 6.75}}, {"state": "the adsorbed complex", "is": "a minimum off the path, the lowest that was found before the step's heavy atoms react, which may lie at another site", "energy_eV": -1.82, "lengths_Å": {"N121–H120": 1.1, "F119–H120": 1.43, "N121–H122": 1.03, "F119–H104": 1.66, "F119–H103": 1.68}, "bonded_neighbours_Å": {"H103": "O99 0.99", "H104": "O100 0.99", "F119": "none", "H120": "N121 1.10", "N121": "H124 1.02, H123 1.02, H122 1.03, H120 1.10", "H122": "N121 1.03"}, "bader_charges_e": {"H103": 0.72, "H104": 0.69, "F119": -0.81, "H120": 0.63, "N121": -1.3, "H122": 0.52, "sum over the atoms from the gas": 0.06}, "gap_eV": {"r²SCAN+rVV10": 6.38, "HSE06-D3(BJ)": 7.39}, "dipole_e_Å": 0.29}, {"state": "the path's start", "is": "a minimum", "energy_eV": -1.22, "lengths_Å": {"Si112–F119": 1.63, "N121–H120": 1.02, "O111–H122": 1.66, "F119–H120": 2.26, "N121–H122": 1.07, "Si112–O111": 1.87}}, {"state": "the saddle", "is": "a saddle", "energy_eV": -1.1, "lengths_Å": {"Si112–F119": 1.59, "N121–H120": 1.02, "O111–H122": 1.36, "F119–H120": 2.33, "N121–H122": 1.17, "Si112–O111": 2.37}, "angles_deg": {"H120–F119–Si112": 126, "O111–Si112–F119": 78, "F119–H120–N121": 108, "H122–N121–H120": 109, "N121–H122–O111": 177, "Si112–O111–H122": 99}, "bonded_neighbours_Å": {"O111": "Si81 1.60", "Si112": "F119 1.59, F117 1.60, F118 1.62, C113 1.84", "F119": "Si112 1.59", "H120": "N121 1.02", "N121": "H120 1.02, H123 1.02, H124 1.02, H122 1.17", "H122": "N121 1.17"}, "bader_charges_e": {"O111": -1.52, "Si112": 3.14, "F119": -0.85, "H120": 0.5, "N121": -1.3, "H122": 0.59}, "gap_eV": {"r²SCAN+rVV10": 6.26, "HSE06-D3(BJ)": 7.25}, "dipole_e_Å": 0.05}, {"state": "the path's end", "is": "a minimum", "energy_eV": -1.23, "lengths_Å": {"Si112–F119": 1.58, "N121–H120": 1.01, "O111–H122": 1.05, "F119–H120": 2.63, "N121–H122": 1.57, "Si112–O111": 2.99}, "bonded_neighbours_Å": {"O111": "H122 1.05, Si81 1.61", "Si112": "F119 1.58, F117 1.58, F118 1.60, C113 1.82", "F119": "Si112 1.58", "H120": "N121 1.01", "N121": "H120 1.01, H123 1.02, H124 1.02", "H122": "O111 1.05"}, "bader_charges_e": {"O111": -1.51, "Si112": 3.14, "F119": -0.84, "H120": 0.45, "N121": -1.29, "H122": 0.65}, "gap_eV": {"r²SCAN+rVV10": 6.37, "HSE06-D3(BJ)": 7.3}, "dipole_e_Å": 0.16}, {"state": "the surface after the step", "is": "a minimum", "lengths_Å": {"O111–H122": 0.96}, "stiff_vibrations_per_cm": [3835], "bonded_neighbours_Å": {"O111": "H122 0.96, Si81 1.64", "H122": "O111 0.96"}, "bader_charges_e": {"O111": -1.48, "H122": 0.68}, "gap_eV": {"r²SCAN+rVV10": 6.53, "HSE06-D3(BJ)": 7.57}, "band_edges_from_the_vacuum_eV": {"r²SCAN+rVV10": {"highest_filled": -8.08, "lowest_empty": -1.54}, "HSE06-D3(BJ)": {"highest_filled": -9.02, "lowest_empty": -1.44}}, "dipole_e_Å": 0.0}, {"state": "the first leaving gas", "is": "a molecule of NH₃", "lengths_Å": {"N121–H120": 1.01}, "stiff_vibrations_per_cm": [1661, 1662, 3443, 3564, 3565], "bonded_neighbours_Å": {"H120": "N121 1.01", "N121": "H124 1.01, H123 1.01, H120 1.01"}, "bader_charges_e": {"H120": 0.39, "N121": -1.2}, "homo_lumo_gap_eV": {"r²SCAN+rVV10": 6.21, "HSE06-D3(BJ)": 6.76}}, {"state": "the second leaving gas", "is": "a molecule of SiCH₃F₃", "lengths_Å": {"Si112–F119": 1.58}, "stiff_vibrations_per_cm": [1441, 1444, 3041, 3125, 3130], "bonded_neighbours_Å": {"Si112": "F119 1.58, F118 1.58, F117 1.58, C113 1.82", "F119": "Si112 1.58"}, "bader_charges_e": {"Si112": 3.17, "F119": -0.84}, "homo_lumo_gap_eV": {"r²SCAN+rVV10": 8.91, "HSE06-D3(BJ)": 9.39}}]}, "structures": {"about": "Positions in Å of the reacting groups and the atoms that hold them, with the vacuum along +z. The minima and saddles are r²SCAN+rVV10's. The slab is periodic in its plane, so two bonded atoms may be printed a cell apart.", "the path's start": "Si81 5.10 12.25 12.83; O111 4.93 11.58 14.27; Si112 4.11 11.96 15.90; C113 3.79 10.15 16.19; H114 4.72 9.57 16.13; H115 3.34 9.97 17.16; H116 3.11 9.76 15.43; F117 3.40 12.53 17.27; F118 2.98 12.80 15.00; F119 5.55 12.60 16.33; H120 7.52 11.55 16.01; N121 7.49 11.15 15.07; H122 6.48 11.22 14.74; H123 8.06 11.73 14.44; H124 7.84 10.18 15.04", "the saddle": "Si81 5.07 12.18 12.83; O111 4.97 11.41 14.23; Si112 3.87 11.93 16.26; C113 3.59 10.11 16.25; H114 4.53 9.56 16.18; H115 3.08 9.81 17.17; H116 2.98 9.82 15.40; F117 3.14 12.43 17.60; F118 3.02 12.83 15.22; F119 5.33 12.50 16.54; H120 7.33 11.39 16.09; N121 7.31 11.05 15.14; H122 6.22 11.18 14.72; H123 7.92 11.62 14.57; H124 7.64 10.08 15.09", "the path's end": "Si81 5.08 12.19 12.78; O111 4.97 11.39 14.18; Si112 3.45 11.92 16.70; C113 3.30 10.13 16.42; H114 4.28 9.67 16.30; H115 2.79 9.66 17.27; H116 2.71 9.92 15.52; F117 2.63 12.37 17.97; F118 2.83 12.83 15.53; F119 4.92 12.43 16.94; H120 7.26 11.40 16.34; N121 7.27 11.10 15.37; H122 5.88 11.27 14.68; H123 7.92 11.70 14.88; H124 7.66 10.16 15.33"}, "notes_on_the_results": {"doubts": ["The path's start lies 0.60 eV above the adsorbed complex. No path up to it was converged, so a higher saddle may lie there.", "At the path's start F119–H120 parted already. No saddle was located for that, and one may lie higher.", "One of the potential's lowest adsorbed complexes reacted as DFT relaxed it, by this step or another, so there may be a way with no barrier."]}, "run_times": ["relaxations with the learned potential PET-MAD and D3(BJ) (118 atoms): 128 s on 8 vCPUs (AMD EPYC).", "search for the step's paths with the learned potential PET-MAD and D3(BJ) (124 atoms): 13,433 s on 16 vCPUs (AMD EPYC).", "starts for a second search with the learned potential PET-MAD and D3(BJ) (124 atoms): 440 s on 8 vCPUs (AMD EPYC).", "searches for saddles and their ends with a learned potential, and not DFT (124 atoms): 139 s on one shared H100.", "single points on a second search's paths with the learned potential PET-MAD and D3(BJ) (124 atoms): 164 s on 4 vCPUs (AMD EPYC).", "search for the lowest product with the learned potential PET-MAD and D3(BJ), 2 runs (120 to 124 atoms): 293 to 383 s each on 16 vCPUs (AMD EPYC, Intel Xeon).", "first guesses at the step's saddles with the learned potential PET-MAD and D3(BJ) (120 atoms): 400 s on 16 vCPUs (AMD EPYC).", "relaxations with a learned potential, and not DFT (112 atoms): 40 s on one shared H100.", "checks of the proposed structures with the learned potential PET-MAD and D3(BJ) (120 atoms): 79 s on 8 vCPUs (AMD EPYC).", "search for adsorbed complexes with the learned potential PET-MAD and D3(BJ), 2 runs (124 atoms): 870 to 1,351 s each on 16 vCPUs (AMD EPYC, Intel Xeon).", "single points of a molecule or a capped cluster in HSE06-D3(BJ), ωB97M-V, r²SCAN+rVV10, in a triple-zeta basis, in PySCF, 9 runs (2 to 18 atoms): 8 to 124 s each on 8 vCPUs (AMD EPYC, Intel Xeon).", "CCSD(T) of a molecule or a capped cluster in a triple-zeta basis, with MP2 in a quadruple-zeta one, in PySCF, 6 runs (2 to 12 atoms): 7 to 157 s each on 8 vCPUs (AMD EPYC, Intel Xeon).", "CCSD(T) of a molecule or a capped cluster in a triple-zeta basis, with MP2 in a quadruple-zeta one, in PySCF, 3 runs (18 atoms): 401 to 491 s each on 16 vCPUs (Intel Xeon)."]}